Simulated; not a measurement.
{"material": "La on CdTe(110)", "family": "semiconductors under one contact", "design": {"semiconductor": "CdTe", "face": "(110)", "contact": "La"}, "name": "La on CdTe(110)", "semiconductor": "CdTe", "semiconductor_face": "(110)", "contact": "La", "contact_structure": "fcc", "contact_space_group": "Fm-3m", "spin": "none, so any magnetic order is left out", "terminating_element": null, "segregated_element": null, "method": "Periodic cells of alternating semiconductor and contact, each with two interfaces and its own orientation of the contact, which takes the strain. The learned potential PET-MAD chose each cell's endings and arrangement. Our DFT code then relaxed all but the semiconductor's middle in r²SCAN (PAW, 480 eV). A barrier joins r²SCAN's Fermi level to the bulk's HSE06 band edges through the electrostatic potential in that middle, with spin–orbit coupling in the valence edge. It and the interface energy are means of the cell's two interfaces. The interface energy is against the bulk semiconductor and the strained contact, whose strain energy is the learned potential's, at the chemical potentials given, which are in the middle of any range that is left free, and against the pure element for any added atoms. That with no reservoir has each cell at the potentials that favour it least, of those that the two crystals allow. A relaxation has settled once its forces are under 0.12 eV/Å and the next step promises under 0.03 eV, or once they are under 0.35 eV/Å and two steps have gained under 0.03 eV.", "check_against_measurements": {"summary": "The calculated electron barriers were compared with 84 published values, for cleanly laid metals and a few silicides on 16 semiconductors, and their difference between two semiconductors under one contact was 0.42 eV off (root mean square), or 0.38 eV without two partly finished cases. Diamond, SiC, GaN and ZnO were then set aside, as their barriers had been 0.6 to 1.2 eV off in separate checks of changing the contact, and on the other eleven it was 0.30 eV off, against 0.58 eV for predicting none, with barriers that were 0.16 eV too low on average, and nearly 0.4 eV on ZnS, ZnTe and CdTe. The difference between two contacts on one III–V crystal was worse than predicting none, and so was that between two nitrides or other such compounds on Si or Ge. On Ge, counting a later comparison, six of the seven contacts that were calculated under 0.35 eV measure 0.49 to 0.60. The ordered alloys, InAs, GaSb, AlSb, AlP, BP, BAs, BeTe, CdSe, the polar faces of CdS, compound contacts on any of these but Si and Ge, hole barriers, interface energies and the effect of changing the face are unchecked.", "properties": {"electron barrier": {"bar": "missed, with an error in a change of 0.42 eV, against a bar of 0.40 and 1.50 for predicting no change, once two partly finished cases are counted", "least_change_taken_as_resolved": "0.45 eV"}}, "failed": {"a barrier's change between two contacts on one III–V crystal": "an error in a change of 0.22 eV, against a bar of 0.40 and 0.17 for predicting no change", "a barrier's change between two nitrides or other such compounds on Si or Ge": "an error in a change of 0.36 eV, against a bar of 0.40 and 0.26 for predicting no change"}}, "notes": ["every interface is clean and at 0 K; the search lets the outer 3 to 4 Å of each crystal mix, which for a reactive metal can take up most or all of the contact, as that may be only 11 Å thick", "the search is short and can miss the lowest arrangement, and the barriers have no image lowering or band bending", "the k-mesh is shifted to leave out the zone's centre, so states at a band's very edge aren't sampled; a negative barrier means that the Fermi level lies in the band, and its size is rough", "VASP supplied the band edges' small steps from the k-mesh to the true extrema, and the spin–orbit shift"], "caution": "Some of these results are doubtful; see the notes after them.", "electron_barrier_eV": -0.14, "hole_barrier_eV": 1.38, "hse06_band_gap_eV": 1.24, "interface_energy_J_per_m2": -3.34, "interface_energy_with_no_reservoir_J_per_m2": -2.89, "values_are": "means over the cells", "cells_without_a_result": 0, "barrier_standard_error_eV": 0.27, "barrier_standard_error_is": "from the difference between a cell's two interfaces", "chemical_potentials_against_the_elements_eV": {"Cd": -0.57, "Te": -0.57, "La": 0.0}, "cells": [{"contact_face": "(110)", "contact_strains_percent": [1.4, 1.4], "area_angstrom2": 60.9, "formula": "Cd24La24Te30", "electron_barrier_eV": -0.14, "hole_barrier_eV": 1.38, "interface_energy_J_per_m2": -3.34, "rough_electron_barriers_at_the_semiconductors_upper_and_lower_faces_from_the_field_in_its_middle_eV": [0.13, -0.41], "k_mesh": [4, 4, 1], "largest_force_eV_per_angstrom": 0.108, "relaxation_settled": true, "thickest_mixed_layer_angstrom": 8.1, "contact_atoms": 24, "contact_atoms_over_3.6_angstrom_from_the_semiconductors": 2, "structure_from_the_learned_potential": {"lattice_angstrom": [[0.0, 6.561, 0.0], [-9.278, 0.0, 0.0], [-0.485, 2.684, 44.109]], "species": ["La", "Te", "La", "Te", "La", "Cd", "Te", "La", "Te", "Te", "Cd", "La", "La", "Te", "Cd", "Te", "Cd", "Te", "Cd", "Te", "Te", "Cd", "Cd", "Te", "Te", "Cd", "Cd", "Te", "Te", "Cd", "Cd", "Te", "Te", "Cd", "Cd", "Te", "Te", "Cd", "Cd", "Te", "Te", "Cd", "Cd", "Te", "Te", "Cd", "Cd", "Te", "Cd", "Te", "Cd", "Cd", "La", "Cd", "La", "Te", "Te", "Cd", "Te", "La", "La", "La", "Te", "Te", "La", "Te", "La", "La", "La", "La", "La", "La", "La", "La", "La", "La", "La", "La"], "cartesian_positions_angstrom": [[-8.6, 3.296, -18.92], [-2.394, 3.25, -17.684], [-5.142, 1.336, -17.774], [-6.726, 3.361, -15.738], [-0.221, 1.775, -15.783], [-7.912, 5.872, -16.869], [-3.082, 0.179, -15.385], [-3.786, 3.561, -14.639], [-1.066, 3.426, -13.183], [-7.984, 0.109, -13.442], [-5.099, 1.067, -12.883], [-1.777, 0.238, -12.326], [-7.268, 3.487, -12.43], [-4.471, 4.99, -11.64], [-1.472, 4.136, -10.321], [-7.158, 1.733, -9.545], [0.02, 6.285, -9.381], [-2.3, 1.623, -9.293], [-4.819, 0.156, -9.202], [-4.681, 4.925, -7.027], [0.065, 4.895, -6.894], [-2.307, 3.353, -6.855], [-6.96, 3.158, -7.022], [-2.32, 1.64, -4.639], [-6.959, 1.64, -4.639], [0.0, 0.0, -4.639], [-4.639, 0.0, -4.639], [0.0, 4.92, -2.32], [-4.639, 4.92, -2.32], [-6.959, 3.28, -2.32], [-2.32, 3.28, -2.32], [-6.959, 1.64, 0.0], [-2.32, 1.64, 0.0], [-4.639, 0.0, 0.0], [0.0, 0.0, 0.0], [-4.639, 4.92, 2.32], [0.0, 4.92, 2.32], [-2.32, 3.28, 2.32], [-6.959, 3.28, 2.32], [-2.32, 1.64, 4.639], [-6.959, 1.64, 4.639], [0.0, 0.0, 4.639], [-4.639, 0.0, 4.639], [0.036, 4.991, 6.992], [-4.595, 4.792, 6.812], [-6.999, 3.234, 7.001], [-2.184, 3.252, 6.932], [-1.624, 2.074, 9.635], [-0.984, 5.358, 9.753], [-6.491, 2.199, 9.677], [-4.818, 5.968, 9.351], [-7.49, 5.955, 10.252], [-3.913, 3.469, 11.388], [-2.988, 6.586, 11.38], [0.578, 3.356, 11.93], [-8.303, 0.199, 13.104], [-6.031, 3.838, 13.68], [-5.12, 0.413, 13.506], [-1.951, 3.364, 14.087], [-1.841, 0.117, 14.436], [-7.198, 5.688, 16.046], [-4.575, 2.446, 16.192], [-7.85, 2.236, 16.717], [-3.938, 5.776, 16.742], [-1.203, 3.956, 17.352], [-7.958, 5.559, 19.378], [-1.306, 0.613, 18.291], [-7.089, 2.323, 19.815], [-4.596, 5.458, 19.776], [-1.021, 3.916, 21.316], [-6.472, 5.562, 22.344], [-3.432, 2.356, 20.303], [-0.227, 0.718, 21.996], [-5.094, 2.402, 22.952], [-3.139, 5.765, 23.142], [0.81, 3.13, 24.292], [-5.748, 7.284, 25.533], [-2.251, 2.506, 25.332]]}, "structure_relaxed_in_r2scan": {"lattice_angstrom": [[0.0, 6.561, 0.0], [-9.278, 0.0, 0.0], [-0.564, 2.653, 44.425]], "species": ["La", "Te", "La", "Te", "La", "Cd", "Te", "La", "Te", "Te", "Cd", "La", "La", "Te", "Cd", "Te", "Cd", "Te", "Cd", "Te", "Te", "Cd", "Cd", "Te", "Te", "Cd", "Cd", "Te", "Te", "Cd", "Cd", "Te", "Te", "Cd", "Cd", "Te", "Te", "Cd", "Cd", "Te", "Te", "Cd", "Cd", "Te", "Te", "Cd", "Cd", "Te", "Cd", "Te", "Cd", "Cd", "La", "Cd", "La", "Te", "Te", "Cd", "Te", "La", "La", "La", "Te", "Te", "La", "Te", "La", "La", "La", "La", "La", "La", "La", "La", "La", "La", "La", "La"], "cartesian_positions_angstrom": [[-8.685, 3.068, -19.149], [-2.428, 3.093, -17.745], [-5.295, 1.237, -17.682], [-6.757, 3.441, -15.73], [-0.201, 1.778, -15.706], [-8.124, 5.834, -17.262], [-3.066, 0.162, -15.346], [-3.773, 3.571, -14.701], [-1.103, 3.415, -13.101], [-7.989, 0.19, -13.266], [-5.083, 1.077, -12.844], [-1.798, 0.265, -12.301], [-7.279, 3.512, -12.514], [-4.484, 4.97, -11.626], [-1.657, 4.194, -10.279], [-7.167, 1.755, -9.525], [0.003, 6.292, -9.398], [-2.341, 1.629, -9.243], [-4.844, 0.165, -9.284], [-4.684, 4.953, -7.033], [0.067, 4.891, -6.885], [-2.319, 3.371, -6.866], [-6.944, 3.164, -7.04], [-2.32, 1.64, -4.639], [-6.959, 1.64, -4.639], [0.0, 0.0, -4.639], [-4.639, 0.0, -4.639], [0.0, 4.92, -2.32], [-4.639, 4.92, -2.32], [-6.959, 3.28, -2.32], [-2.32, 3.28, -2.32], [-6.959, 1.64, 0.0], [-2.32, 1.64, 0.0], [-4.639, 0.0, 0.0], [0.0, 0.0, 0.0], [-4.639, 4.92, 2.32], [0.0, 4.92, 2.32], [-2.32, 3.28, 2.32], [-6.959, 3.28, 2.32], [-2.32, 1.64, 4.639], [-6.959, 1.64, 4.639], [0.0, 0.0, 4.639], [-4.639, 0.0, 4.639], [0.037, 4.992, 6.969], [-4.564, 4.819, 6.822], [-6.97, 3.272, 7.009], [-2.171, 3.23, 6.982], [-1.499, 2.048, 9.624], [-1.088, 5.373, 9.738], [-6.441, 2.198, 9.639], [-4.847, 5.966, 9.406], [-7.56, 5.969, 10.166], [-3.854, 3.438, 11.369], [-2.986, 6.623, 11.404], [0.662, 3.372, 11.921], [-8.311, 0.239, 13.072], [-5.93, 3.929, 13.659], [-5.171, 0.488, 13.532], [-1.866, 3.476, 14.056], [-1.857, 0.26, 14.431], [-7.211, 5.643, 16.076], [-4.51, 2.48, 16.202], [-7.761, 2.258, 16.747], [-3.907, 5.797, 16.736], [-1.14, 3.942, 17.261], [-7.914, 5.55, 19.465], [-1.283, 0.754, 18.238], [-7.165, 2.283, 19.923], [-4.441, 5.36, 19.779], [-1.012, 3.861, 21.248], [-6.545, 5.426, 22.596], [-3.523, 2.397, 20.33], [-0.458, 0.508, 22.083], [-5.07, 2.407, 23.149], [-3.398, 5.644, 23.418], [0.797, 2.962, 24.224], [-5.884, 7.186, 25.76], [-2.448, 2.356, 25.733]]}}], "notes_on_the_results": {"notes": ["in cell 1 the two interfaces together are rich in the semiconductor's anions, as the search could choose among a face's endings and add atoms; a real contact with fewer to draw on could have another barrier", "at electron barriers under 0.12 eV the Fermi level is inside r²SCAN's own conduction band, whose electrons may hold the barrier up", "in its cell the two crystals have mixed, so the interface isn't abrupt: the barrier there is that of the mixed layer found, and not of the contact's own crystal and face, and the interface energy includes the heat of that reaction, as far as this thin cell and short search let it go", "the search could add or remove atoms at the chemical potentials given, as if from a reservoir, and the interface energy includes what that gained; had the two crystals been their only source, with pure elements left over, the same cells would give −2.89 J/m², or less if those elements reacted in turn", "in cell 1 the thin contact has sheared, changed its structure or lost its order, as most atoms in its middle have left its crystal's sites, and the interface energy includes what that gained", "the calculated gap is 0.2 to 0.4 eV narrower than the measured one"]}, "run_times": ["structure search with the learned potential PET-MAD, 2 runs (78 to 117 atoms): 485 to 601 s each on 16 vCPUs (AMD EPYC).", "r²SCAN relaxation in our DFT code (78 atoms): 265 s on 16 vCPUs (AMD EPYC).", "r²SCAN single point in our DFT code (78 atoms): 572 s on 16 vCPUs (AMD EPYC)."]}